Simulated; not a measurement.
{"formula": "CuAsS", "space_group": "Pnma", "property": "Raman spectrum", "method": {"name": "harmonic modes at Γ, from force constants by perturbation theory in r²SCAN", "program": "The DFT code, with our own scripts for the modes and their symmetries", "known_error": "In our tests on 8 metals, half of 23 measured Raman lines were met within 2.1%, but three were 13 to 15% off."}, "notes": ["Only a few kinds of bond are examined in naming a mode's motion, so it may also stretch others.", "The lines' areas aren't calculated.", "The k-points can move a metal's low modes far: in our tests a denser mesh raised one by half in one metal, and made a large imaginary one real in another.", "The remaining notes are on the crystal's structure and ground state.", "r²SCAN puts Cu's and Ag's filled d levels too high, so such a compound's gap is typically 0.6 to 1.1 eV too narrow, and can close."], "caution": "Some of these results are doubtful; see the notes after them.", "values": {"lines_allowed_by_symmetry": 18, "strongest_line_cm-1": null, "strongest_line_percent_of_area": null, "strongest_line_efficiency_1e-9_per_cm_per_sr": null, "total_efficiency_1e-9_per_cm_per_sr": null, "lines": [{"frequency_cm-1": 63, "symmetry": "B3g", "kinetic_energy_and_motion": "Cu 76%, S 24%"}, {"frequency_cm-1": 73, "symmetry": "B1g", "kinetic_energy_and_motion": "Cu 81%, S 18%"}, {"frequency_cm-1": 87, "symmetry": "Ag", "kinetic_energy_and_motion": "Cu 71%, S 19%"}, {"frequency_cm-1": 98, "symmetry": "Ag", "kinetic_energy_and_motion": "Cu 69%, As 22%"}, {"frequency_cm-1": 118, "symmetry": "B2g", "kinetic_energy_and_motion": "Cu 79%, As 17%"}, {"frequency_cm-1": 121, "symmetry": "B2g", "kinetic_energy_and_motion": "Cu 75%"}, {"frequency_cm-1": 165, "symmetry": "Ag", "kinetic_energy_and_motion": "As 48%, Cu 38%"}, {"frequency_cm-1": 185, "symmetry": "B2g", "kinetic_energy_and_motion": "As 52%, Cu 38%"}, {"frequency_cm-1": 215, "symmetry": "B3g", "kinetic_energy_and_motion": "As 85%"}, {"frequency_cm-1": 221, "symmetry": "B1g", "kinetic_energy_and_motion": "As 94%"}, {"frequency_cm-1": 260, "symmetry": "B3g", "kinetic_energy_and_motion": "S 66%, Cu 19%; stretches Cu–S"}, {"frequency_cm-1": 265, "symmetry": "Ag", "kinetic_energy_and_motion": "S 44%, As 43%; stretches Cu–S"}, {"frequency_cm-1": 273, "symmetry": "B1g", "kinetic_energy_and_motion": "S 77%, Cu 17%; stretches Cu–S"}, {"frequency_cm-1": 274, "symmetry": "B2g", "kinetic_energy_and_motion": "As 79%, S 20%"}, {"frequency_cm-1": 286, "symmetry": "B2g", "kinetic_energy_and_motion": "S 75%, As 20%; stretches Cu–S"}, {"frequency_cm-1": 287, "symmetry": "Ag", "kinetic_energy_and_motion": "As 53%, S 37%"}, {"frequency_cm-1": 335, "symmetry": "B2g", "kinetic_energy_and_motion": "S 80%, As 19%; stretches As–S"}, {"frequency_cm-1": 359, "symmetry": "Ag", "kinetic_energy_and_motion": "S 76%, As 23%; stretches As–S"}], "optical_modes_by_where_symmetry_allows_them": {"Raman": "6Ag + 3B1g + 6B2g + 3B3g", "infrared": "5B1u + 2B2u + 5B3u", "neither Raman nor infrared": "3Au"}}, "structure": {"cell": {"a": 11.34, "b": 3.77, "c": 5.41}, "sites": [["Cu", "4c", 0.1741, 0.25, 0.0672], ["As", "4c", 0.0134, 0.25, 0.3487], ["S", "4c", 0.3318, 0.25, 0.3273]], "relaxed_in": "r²SCAN", "starting_structure": "a measured one from the Crystallography Open Database"}, "ground_state": {"method": "r²SCAN", "program": "dft", "energy_above_hull_meV_per_atom": 0, "magnetic_order": "none"}, "notes_on_the_results": {"notes": ["In r²SCAN the crystal has no gap, so any laser would be in resonance.", "A separate calculation of its harmonic spectrum, by frozen waves, found no imaginary mode at its own wavevectors."]}, "run_times": {"this_property": ["r²SCAN DFPT Γ-point phonons with their ground state (12 atoms, 378 k-points): 28 min on 16 vCPUs (AMD EPYC)."]}}